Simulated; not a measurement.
{"formula": "BaBAsO5", "space_group": "P3_121", "property": "surface energy and band edges", "of": {"face": "(1 1 -2 0)", "terminations": ["2 B, with 4 O at 0.27 Å beneath it as cut", "2 O, with 2 O at 0.87 Å and 2 O at 0.98 Å beneath it as cut"]}, "method": {"name": "r²SCAN on a slab", "program": "dft"}, "notes": ["The cut breaks 11.1 Ba–O (2.65 to 3.00 Å) and 2.2 B–O (1.52 Å) bonds per nm², for the two new faces together.", "The slab's two sides differ, so its energy and stress are their means, and any pair of numbers is in the order of the terminations.", "The slab is bare and stoichiometric. A learned potential (PET-OMat) chose its cut.", "The remaining notes are on the crystal's structure and ground state.", "The gap in r²SCAN is typically 20 to 30% too narrow, by our tests."], "caution": "Some of these results are doubtful; see the notes after them.", "structure": {"cell": {"a": 7.32, "c": 7.122}, "sites": [["Ba", "3a", 0.3905, 0, "1/3"], ["B", "3a", 0.9037, 0, "1/3"], ["As", "3b", 0.3951, 0, "5/6"], ["O", "3b", 0.9715, 0, "5/6"], ["O", "6c", 0.1438, 0.3225, 0.023], ["O", "6c", 0.1508, 0.5845, 0.3151]], "relaxed_in": "r²SCAN", "starting_structure": "a measured one from the Crystallography Open Database", "slab": {"atoms": 120, "thickness_A": 18.3, "surface_cell": {"a": 7.12, "b": 12.68, "gamma": 90.0}}}, "values": {"mean_surface_energy_J_per_m2": null, "ionisation_energy_eV": null, "electron_affinity_eV": null}, "ground_state": {"method": "r²SCAN", "program": "dft", "energy_above_hull_meV_per_atom": 0, "magnetic_order": "none"}, "notes_on_the_results": {"notes": ["As cut, the slab has an electric field inside, from a polar cut or from charge that passes between its sides, and it wasn't relaxed. Another termination of this face needn't have one. Such a field tilts a slab's levels, and makes its energy depend on its thickness. So its figures are unreliable, and none is given as a value.", "The remaining notes are on the crystal's structure and ground state.", "The crystal's relaxation began in space group P3_1 with 24 atoms in the primitive cell, and ended within 0.03 Å of the higher symmetry of space group P3_121."], "on_the_method": {"known_error": "None applies, since it gives no value."}}, "run_times": {"this_property": ["The learned potential PET-OMat, first guess at the structure, which DFT may not use (24 atoms): 9 s on 4 vCPUs (AMD EPYC).", "The learned potential PET-OMat, screening and relaxations of candidate slabs, 3 runs (at most 128 atoms): from 2.2 min (1 face) to 9.8 min (12 faces) on 16 vCPUs, summing to 16 min.", "r²SCAN relaxation in a fixed cell, 5 runs (cell with vacuum): from 44 s (48 atoms, 9 k-points, 7 steps) to 3.0 min (192 atoms, 3 k-points, 6 steps) on 16 vCPUs (AMD EPYC), summing to 9.1 min.", "r²SCAN relaxation in a fixed cell (72 atoms, 9 k-points, cell with vacuum, 6 steps): 6 s on one H100 GPU.", "r²SCAN single point, 12 runs (cell with vacuum): from 16 s (48 atoms, 9 k-points) to 12 min (192 atoms, 24 k-points) on 16 vCPUs, summing to 41 min.", "r²SCAN single point, 5 runs: from 18 s (24 atoms, 36 k-points) to 7.7 min (24 atoms, 720 k-points) on 4 vCPUs, summing to 9.8 min.", "r²SCAN single point, 3 runs: from 4 s (72 atoms, 9 k-points, cell with vacuum) to 7 s (24 atoms, 672 k-points) on one H100 GPU, summing to 17 s.", "r²SCAN single point with band energies, 3 runs (cell with vacuum): from 1.8 min (72 atoms, 9 k-points, bands at 20 k-points) to 9.4 min (192 atoms, 6 k-points, bands at 11 k-points) on 16 vCPUs (AMD EPYC), summing to 15 min.", "r²SCAN single point with band energies, 2 runs (24 atoms, bands at 1 k-point): 9 s (3×3×3 k-mesh) and 10 s (18 k-points) on 4 vCPUs.", "HSE06 single point with band energies (24 atoms, 18 k-points, bands at 2 k-points): 34 s on 16 vCPUs (AMD EPYC).", "HSE06 single point, 2 runs (cell with vacuum): 8.9 min (48 atoms, 4 k-points) and 14 min (72 atoms, 2 k-points) on 16 vCPUs (AMD EPYC).", "HSE06 single point (120 atoms, 2 k-points, cell with vacuum): 24 min on 32 vCPUs (AMD EPYC).", "Together these used 42 vCPU-hours and 23 s of an H100.", "These runs were for 5 cuts of its faces together."]}}